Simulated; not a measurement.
{"formula": "La4PdZn", "space_group": "F-43m", "property": "orbital make-up of the electronic states", "method": {"name": "r²SCAN, with Löwdin's projections of the states", "program": "our DFT code", "known_error": "In our tests on 61 crystals, our DFT code and VASP agreed within 0.05 eV on a centre and 1 point on a share nine times in ten, but another choice of orbitals often changes a share by 10 to 60% of itself, and typically moves a centre by 0.1 eV, or by 0.3 for an early metal's d and 0.7 for a metal's p."}, "notes": ["Our DFT code projects the states on free atoms' orbitals, made orthogonal by Löwdin's method, and our own script averages over energy, so counts and shares are approximate.", "A shell's centre is the mean energy of the middle 80% of its filled states, over all its element's atoms, and its marks are the means around their 10% and 90% points. Its count includes its share of the bonds, so a formally empty shell has one too.", "In our tests against measurement (in arXiv:1505.05245 and arXiv:2007.11150), r²SCAN put the d states of Zn and Cd 1.6 to 3.2 eV too high.", "Energies are from the Fermi level, and states are counted down to −12 eV, or −17 for La 5d and Zn 3d. A shell may have gaps between its marks, so its centre is a mean and needn't be a level. Weight in a distant band can pull a mark far out, and the centre too.", "Densities of states are of both spins, and are converged to about 5%, except beside narrow peaks and in dips. Those at the Fermi level are averaged over about 0.1 eV, so beside a steep edge they take in its tail.", "The rest of the states lies in shells that aren't named, such as most elements' outer s, or in no orbital, as between the atoms. Most metals' empty p shells aren't projected on, so their neighbours' counts and shares take in part of that weight.", "The d shell of La is wide enough to take in part of the neighbours' states, so its weight in the filled states and at the Fermi level can be too high.", "The f shell of La is empty in the free atom, so its count is mixed in from other states, and its weight in the filled states and at the Fermi level depends much on the projection."], "values": {"filled_shells": {"La 5d": {"electrons_per_atom": 2.3, "centre_eV": -1.32, "lower_mark_eV": -3.7, "upper_mark_eV": -0.2}, "La 4f": {"electrons_per_atom": 0.1, "centre_eV": -1.33, "lower_mark_eV": -3.8, "upper_mark_eV": -0.1}, "Pd 4d": {"electrons_per_atom": 9.1, "centre_eV": -3.76, "lower_mark_eV": -4.1, "upper_mark_eV": -3.4}, "Zn 3d": {"electrons_per_atom": 10.0, "centre_eV": -6.94, "lower_mark_eV": -7.1, "upper_mark_eV": -6.8}}, "states_at_the_fermi_level_per_eV_per_atom": 0.93, "mean_states_per_eV_per_atom_in_ranges_from_the_fermi_level": {"−1.5 to 0 eV": 0.96, "−0.3 to 0 eV": 0.82, "0 to 0.3 eV": 1.21, "0 to 1.5 eV": 1.55}, "shares_at_the_fermi_level_percent": {"La 5d": 76, "La 4f": 8, "Pd 4d": 3, "the rest": 13}, "states_at_the_fermi_level_per_eV_per_atom_of_its_element": {"La 5d": 1.06, "La 4f": 0.11, "Pd 4d": 0.15, "Zn 3d": 0.011}}, "structure": {"cell": {"a": 14.202}, "sites": [["La", "16e", 0.1036, 0.1036, 0.1036], ["La", "24f", 0.3144, 0, 0], ["La", "24g", 0.5519, 0.25, 0.25], ["Pd", "16e", 0.8934, 0.8934, 0.8934], ["Zn", "16e", 0.3253, 0.3253, 0.3253]], "relaxed_in": "r²SCAN", "starting_structure": "a guess, made by putting other elements into a known structure and scaling its cell"}, "ground_state": {"method": "r²SCAN", "program": "our DFT code", "energy_above_hull_meV_per_atom": 48, "magnetic_order": "none"}, "notes_on_the_results": {"notes": ["Within 1.5 eV of the Fermi level the density of states, per eV and atom and averaged over about 0.1 eV, is highest (2.46) at the upper end of that range. Within 1.5 eV of the Fermi level it is lowest (0.71) at −0.25 eV."]}, "run_times": {"this_property": ["Our DFT code, r²SCAN single point with density of states (24 atoms, 5×5×5 k-mesh, 8×8×8 k-mesh for the density of states): 2.8 min on 16 vCPUs (Intel Xeon)."]}}